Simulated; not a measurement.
{"formula": "C14H11ClN2O4S", "space_group": "P2_1", "property": "spin–orbit splittings at the band edges", "method": {"name": "r²SCAN with spin–orbit coupling", "program": "dft", "known_error": "In our tests on 11 semiconductors with no atom heavier than tellurium, r²SCAN's split-off energies were typically 5% under the measured ones (in Carrier and Wei, arXiv:cond-mat/0403409), while its gaps are usually too narrow, and its spin splittings have had only one test against measurement (Sakano et al., arXiv:1205.3005)."}, "notes": ["The bands, and so the gap, were made self-consistent with spin–orbit coupling, with no atom moved.", "Coordinates of k are in the reciprocal axes of the conventional cell.", "The remaining notes are on the crystal's structure and ground state.", "In a crystal of molecules, the gap in r²SCAN+rVV10 was typically 35 to 45% narrower than by G₀W₀ in our tests."], "structure": {"cell": {"a": 8.057, "b": 6.984, "c": 12.166, "beta": 103.46}, "sites": [["C", "2a", 0.0132, 0, 0.4714], ["C", "2a", 0.1142, 0.4663, 0.3522], ["C", "2a", 0.1233, 0.4988, 0.4659], ["C", "2a", 0.247, 0.578, 0.6582], ["C", "2a", 0.2644, 0.4825, 0.315], ["C", "2a", 0.2765, 0.5449, 0.5405], ["C", "2a", 0.2972, 0.269, 0.7718], ["C", "2a", 0.3567, 0.4447, 0.7435], ["C", "2a", 0.366, 0.8728, 0.1381], ["C", "2a", 0.4032, 0.1472, 0.8472], ["C", "2a", 0.4174, 0.5315, 0.3899], ["C", "2a", 0.426, 0.5621, 0.5042], ["C", "2a", 0.4288, 0.699, 0.1075], ["C", "2a", 0.4742, 0.996, 0.2112], ["H", "2a", -0.0057, 0.4286, 0.2948], ["H", "2a", -0.002, 0.5536, 0.6986], ["H", "2a", 0.0316, 0.825, 0.9234], ["H", "2a", 0.0548, 0.0691, 0.9267], ["H", "2a", 0.1664, 0.227, 0.7357], ["H", "2a", 0.2418, 0.8517, 0.6305], ["H", "2a", 0.2623, 0.4567, 0.227], ["H", "2a", 0.3565, 0.011, 0.8699], ["H", "2a", 0.426, 0.1321, 0.2327], ["H", "2a", 0.4531, 0.0978, 0.4391], ["H", "2a", 0.4676, 0.0449, 0.6409], ["O", "2a", 0.051, 0.7879, 0.1346], ["O", "2a", 0.1323, 0.1285, 0.1356], ["O", "2a", 0.1679, 0.9771, 0.5085], ["O", "2a", 0.2834, 0.7665, 0.6962], ["N", "2a", 0.0645, 0.5347, 0.6383], ["N", "2a", 0.1029, 0.9398, 0.9587], ["S", "2a", 0.1478, 0.9363, 0.0949], ["Cl", "2a", 0.3023, 0.5429, 0.0136]], "relaxed_in": "r²SCAN+rVV10", "starting_structure": "a measured one from the Crystallography Open Database"}, "values": {"r²SCAN_gap_without_the_coupling_eV": 3.62, "r²SCAN_gap_with_the_coupling_eV": 3.62, "valence_top_at": "near k = (0.33, 0, 0.04)", "conduction_bottom_at": "zone-boundary point k = (0.5, 0, −0.5)", "valence_spin_splitting_meV": 0, "conduction_spin_splitting_meV": 0, "conduction_spin_splitting_coefficient_α_eV_Å": "under 0.05"}, "ground_state": {"method": "r²SCAN+rVV10", "program": "dft", "energy_above_hull_meV_per_atom": 264, "magnetic_order": "none"}, "notes_on_the_results": {"notes": ["Without the coupling, neither edge is a threefold level that lies clear of the other bands, so no split-off energy is given.", "Spins at the valence edge: the band's two branches lie within 1 meV of each other. The edge lies 0.130 Å⁻¹ from the zone-boundary point k = (0.5, 0, 0), where time reversal makes them meet, and 3.7 meV higher than the band there. That is more than the splitting, so the edge has been moved by something else, and no linear coefficient describes it.", "Spins at the conduction edge: the band's two branches lie within 1 meV of each other. Near the zone-boundary point k = (0.5, 0, −0.5) they have no splitting that is linear in k, or one with a coefficient under 0.05 eV Å."]}, "run_times": {"this_property": ["r²SCAN single point, 2 runs (66 atoms): 16 s (18 k-points) and 48 s (60 k-points) on 16 vCPUs (Intel Xeon).", "r²SCAN single point with band energies, 3 runs (66 atoms, 18 k-points): from 27 s (bands at 33 k-points) to 48 s (bands at 44 k-points) on 16 vCPUs, summing to 1.8 min.", "r²SCAN+SOC single point with band energies (66 atoms, 18 k-points, with a search for the band edges over many further k-points): 4.7 min on 16 vCPUs (Intel Xeon).", "Together these used 2.0 vCPU-hours."]}}